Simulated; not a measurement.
{"formula": "Rb2SrUSe4", "space_group": "P2/m", "property": "Bader charges", "method": {"name": "r²SCAN+rVV10, with Bader's analysis of the density", "program": "our DFT code", "known_error": "In our tests on over 100 crystals, our DFT code's and VASP's mean charges of an element differed by 0.01 e in the median, and by about 0.3 e at most, in perchlorates, where our DFT code's match a calculation with all the electrons."}, "notes": ["A Bader charge is not an oxidation state: in a salt it's usually smaller, and in an alloy it also counts how the atoms share the space.", "Our own script averages the atoms' charges, and gives any maximum of the density on a bond between two like atoms of a non-metal or metalloid to those atoms.", "The values leave out spin–orbit coupling.", "The remaining notes are on the crystal's structure and ground state.", "A partly filled 5f shell has several states in r²SCAN, and a calculation can end in one that is up to 0.1 eV per atom above the lowest, with another gap and another ranking of the magnetic orders.", "The ground state's moments on uranium are the spins alone, without the orbital moments that spin–orbit coupling brings. The real moments on uranium, and their order, may be quite different, or they may vanish.", "r²SCAN puts the filled 5f levels of uranium too high and the empty ones too low, so the real gap may be much wider than r²SCAN's.", "r²SCAN+rVV10 can choose the wrong magnetic order, or give one to a crystal that really has none."], "caution": "The crystal's structure or ground state is in some doubt; see the notes after the results.", "values": {"mean_charges_e": {"Rb": 0.79, "Sr": 1.5, "U": 2.01, "Se": -1.27}, "mean_basin_volumes_Å3": {"Rb": 29.2, "Sr": 19.4, "U": 21.6, "Se": 40.4}}, "structure": {"cell": {"a": 7.584, "b": 4.382, "c": 8.243, "beta": 107.61}, "sites": [["Rb", "1a", 0, 0, 0], ["Rb", "1e", 0.5, 0.5, 0], ["Sr", "1f", 0, 0.5, 0.5], ["U", "1g", 0.5, 0, 0.5], ["Se", "2m", 0.2611, 0, 0.7023], ["Se", "2n", 0.2851, 0.5, 0.3007]], "relaxed_in": "r²SCAN+rVV10", "starting_structure": "a calculated one from the Alexandria database"}, "ground_state": {"method": "r²SCAN+rVV10", "program": "our DFT code", "energy_above_hull_meV_per_atom": 0, "magnetic_order": "ferromagnetic", "kind_of_order_is_decided_in_this_method": false}, "notes_on_the_results": {"notes": ["The remaining notes are on the crystal's structure and ground state.", "The magnetic order is undecided, since the lowest states are too close to rank with confidence."]}, "run_times": {"this_property": ["Our DFT code, r²SCAN+rVV10 single point with Bader charges (8 atoms, 160 k-points, spin-polarised): 3.6 min on 16 vCPUs (Intel Xeon)."]}}